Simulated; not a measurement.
{"formula": "Ta2PdTe7", "space_group": "C2/m", "property": "relaxed structure and formation energy", "method": {"name": "r²SCAN+rVV10", "program": "dft", "known_error": "On layered crystals in our tests, it missed measured formation enthalpies by 0.08 eV per atom and volumes by 1.9% on average. Its competing phases and elements may have used any of our builds. Put on one zero, their energies agreed within 0.13 meV per atom in nine of ten, but about one magnetic run in fifty ended in another state."}, "notes": ["A learned potential took the relaxation's first steps, and DFT finished it. No distortion of lower symmetry was looked for, except any that an order of spins or orbitals brings, so the crystal may be unstable against one.", "The values with spin–orbit coupling rest on a further run, with no atom moved. All the others leave it out.", "The hull is built from a list of measured and predicted phases of these elements, in the same method. Most of those were relaxed by a learned potential and then loosely by DFT, which in a few left the potential's cell as it was.", "In our tests the cohesive energies of 22 transition metals missed by 0.4 eV per atom on average, and a compound carries its elements' errors in proportion.", "The states at the Fermi level are averaged over about 0.1 eV.", "A label such as Ta1 counts that element's sites, in the structure's order.", "The formation energy is relative to fcc Pd (ferromagnetic in r²SCAN+rVV10, unlike the real metal; the moments lower that metal by about 10 meV per Pd atom), bcc Ta and trigonal Te.", "Our list of phases has no other structure of this formula, so none was compared."], "structure": {"cell": {"a": 15.458, "b": 3.759, "c": 20.273, "beta": 109.96}, "sites": [["Pd", "4i", 0.189, 0, 0.2048], ["Ta", "4i", 0.2692, 0, 0.9055], ["Ta", "4i", 0.3511, 0, 0.6038], ["Te", "4i", 0.0216, 0, 0.4167], ["Te", "4i", 0.0675, 0, 0.289], ["Te", "4i", 0.146, 0, 0.9864], ["Te", "4i", 0.2394, 0, 0.6961], ["Te", "4i", 0.2962, 0, 0.4479], ["Te", "4i", 0.3497, 0, 0.1766], ["Te", "4i", 0.4252, 0, 0.8761]], "relaxed_in": "r²SCAN+rVV10", "before_relaxation": {"source": "a guess, made by putting other elements into another crystal's structure, and relaxing or resizing it with learned potentials", "space_group": "C2/m", "cell": {"a": 15.733, "b": 3.751, "c": 20.674, "beta": 109.26}, "sites": [["Pd", "4i", 0.1889, 0, 0.2088], ["Ta", "4i", 0.2731, 0, 0.9086], ["Ta", "4i", 0.347, 0, 0.603], ["Te", "4i", 0.0281, 0, 0.4181], ["Te", "4i", 0.0723, 0, 0.292], ["Te", "4i", 0.1458, 0, 0.9865], ["Te", "4i", 0.2357, 0, 0.6944], ["Te", "4i", 0.2991, 0, 0.4505], ["Te", "4i", 0.343, 0, 0.1707], ["Te", "4i", 0.4207, 0, 0.8722]]}}, "values": {"formation_energy_eV_per_atom": -0.376, "energy_above_hull_meV_per_atom": 4, "cohesive_energy_eV_per_atom": 4.24, "band_gap_eV": 0.0, "states_at_fermi_level_per_eV_per_atom": 0.13, "unenhanced_sommerfeld_coefficient_mJ_per_K2_per_mol_of_atoms": 0.32, "density_g_per_cm3": 8.17, "volume_Å3_per_atom": 27.68, "magnetic_order": "none", "formation_energy_with_spin_orbit_eV_per_atom": -0.371, "band_gap_with_spin_orbit_eV": 0.0, "states_at_fermi_level_with_spin_orbit_per_eV_per_atom": 0.15, "dimensions_of_bonding": 2, "is_polar": false, "nearest_neighbours_Å": {"Ta–Te": 2.67, "Pd–Te": 2.7}, "neighbours": {"Pd": "6 Te at 2.70 to 2.94 Å and 2 Ta at 3.15 Å [PdTe₆ octahedron, angles 75 to 109°]", "Ta1": "6 Te at 2.67 to 2.91 Å and 2 Pd at 3.15 Å [TaTe₆ octahedron, angles 78 to 109°]", "Ta2": "8 Te at 2.82 to 2.98 Å", "Te1": "2 Ta at 2.85 Å and 1 Te at 2.91 Å", "Te2": "2 Ta at 2.82 Å, 1 Te at 2.91 Å and 1 Pd at 2.94 Å", "Te3": "3 Ta (2 at 2.84 and 1 at 2.91 Å)", "Te4": "2 Pd at 2.70 Å, 1 Ta at 2.95 Å and 4 Te (2 at 3.35 and 2 at 3.45 Å)", "Te5": "3 Ta (2 at 2.86 and 1 at 2.98 Å) and 2 Te at 3.35 Å", "Te6": "1 Pd at 2.73 Å and 2 Ta at 2.76 Å", "Te7": "1 Ta at 2.67 Å and 2 Pd at 2.71 Å"}, "shortest_distances_of_other_pairs_Å": {"Pd–Pd": 3.76, "Ta–Ta": 3.76}, "lowest_mixture_of_other_formulas": [{"formula": "TaPdTe5", "space_group": "Pnma", "share_of_atoms": 0.7, "formation_energy_eV_per_atom": -0.359, "structure_is_by_analogy": true}, {"formula": "TaTe2", "space_group": "C2/m", "share_of_atoms": 0.3, "formation_energy_eV_per_atom": -0.428, "structure_is_from": "the Materials Project"}], "energy_above_that_mixture_meV_per_atom": 4}, "notes_on_the_results": {"notes": ["Through its 6 Te, Pd shares edges with 2 Pd and 4 Ta. Through its 6 Te, Ta1 shares edges with 2 Pd and 4 Ta. Through its 8 Te, Ta2 shares faces with 2 Ta, and edges with 2 Pd and 2 Ta.", "The strongest bonds, judged by their lengths, form layers, and the shortest contact between those is Te–Te at 3.66 Å.", "No lower state came from starting with parallel or opposed spins.", "It has no gap, as the valence and conduction bands overlap, by at least 0.34 eV.", "With spin–orbit coupling it has no gap, as the valence and conduction bands overlap by at least 0.22 eV. Without it there is none, as they overlap by at least 0.34 eV. The two overlaps come from different k-points, so a change in them needn't all be the coupling's."]}, "run_times": {"relaxation_and_ground_state": ["The learned potential PET-MAD, first guess at the structure, which DFT may not use (20 atoms): 9 s on 4 vCPUs (AMD EPYC).", "r²SCAN+rVV10 single point, 12 runs: from 7 s (20 atoms, 60 k-points, light settings) to 2.4 min (40 atoms, 40 k-points, spin-polarised, light settings) on 16 vCPUs, summing to 9.3 min.", "r²SCAN+rVV10 relaxation, 2 runs (20 atoms): 31 s (80 k-points, 9 steps) and 54 s (216 k-points, 5 steps) on 16 vCPUs.", "r²SCAN+rVV10 single point with band energies, 3 runs (20 atoms, 96 k-points): from 41 s (bands at 16 k-points) to 1.7 min (bands at 155 k-points) on 16 vCPUs (Intel Xeon), summing to 3.0 min.", "r²SCAN+rVV10 single point with density of states (20 atoms, 48 k-points, 384-point k-mesh for the density of states): 72 s on 16 vCPUs (Intel Xeon).", "r²SCAN+rVV10+SOC single point with density of states (20 atoms, 48 k-points, 384-point k-mesh for the density of states): 54 s on 16 vCPUs (AMD EPYC).", "r²SCAN+rVV10+SOC single point with band energies (20 atoms, 48 k-points, bands at 13 k-points): 23 s on 16 vCPUs (AMD EPYC).", "Together these used 4.4 vCPU-hours."]}}